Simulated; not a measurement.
{"formula": "LaRh6GeSb3", "space_group": "P-6m2", "property": "orbital make-up of the electronic states", "method": {"name": "r²SCAN, with Löwdin's projections of the states", "program": "our DFT code", "known_error": "In our tests on 61 crystals, our DFT code and VASP agreed within 0.05 eV on a centre and 1 point on a share nine times in ten, but another choice of orbitals often changes a share by 10 to 60% of itself, and typically moves a centre by 0.1 eV, or by 0.3 for an early metal's d and 0.7 for a metal's p."}, "notes": ["Our DFT code projects the states on free atoms' orbitals, made orthogonal by Löwdin's method, and our own script averages over energy, so counts and shares are approximate.", "A shell's centre is the mean energy of the middle 80% of its filled states, over all its element's atoms, and its marks are the means around their 10% and 90% points. Its count includes its share of the bonds, so a formally empty shell has one too.", "Energies are from the Fermi level, and states are counted down to −12 eV, or −17 for La 5d, Ge 4s, Ge 4p, Sb 5s and Sb 5p. A shell may have gaps between its marks, so its centre is a mean and needn't be a level. Weight in a distant band can pull a mark far out, and the centre too.", "Densities of states are of both spins, and are converged to about 5%, except beside narrow peaks and in dips. Those at the Fermi level are averaged over about 0.1 eV, so beside a steep edge they take in its tail.", "The rest of the states lies in shells that aren't named, such as most elements' outer s, or in no orbital, as between the atoms. Most metals' empty p shells aren't projected on, so their neighbours' counts and shares take in part of that weight.", "The d shell of La is wide enough to take in part of the neighbours' states, so its weight in the filled states and at the Fermi level can be too high.", "The f shell of La is empty in the free atom, so its count is mixed in from other states, and its weight in the filled states and at the Fermi level depends much on the projection.", "These states are calculated without spin–orbit coupling, which would split Sb 5p."], "values": {"filled_shells": {"La 5d": {"electrons_per_atom": 2.3, "centre_eV": -3.18, "lower_mark_eV": null, "upper_mark_eV": -0.8}, "La 4f": {"electrons_per_atom": 0.2, "centre_eV": -2.07, "lower_mark_eV": -5.2, "upper_mark_eV": -0.4}, "Rh 4d": {"electrons_per_atom": 8.4, "centre_eV": -2.69, "lower_mark_eV": -5.0, "upper_mark_eV": -1.1}, "Ge 4s": {"electrons_per_atom": 1.4, "centre_eV": -9.73, "lower_mark_eV": -10.4, "upper_mark_eV": -4.7}, "Ge 4p": {"electrons_per_atom": 2.7, "centre_eV": -4.39, "lower_mark_eV": -6.0, "upper_mark_eV": -1.8}, "Sb 5s": {"electrons_per_atom": 1.5, "centre_eV": -10.54, "lower_mark_eV": -12.2, "upper_mark_eV": -6.0}, "Sb 5p": {"electrons_per_atom": 3.2, "centre_eV": -4.44, "lower_mark_eV": -6.5, "upper_mark_eV": -1.5}}, "states_at_the_fermi_level_per_eV_per_atom": 0.55, "mean_states_per_eV_per_atom_in_ranges_from_the_fermi_level": {"−1.5 to 0 eV": 0.68, "−0.3 to 0 eV": 0.47, "0 to 0.3 eV": 0.51, "0 to 1.5 eV": 0.5}, "shares_at_the_fermi_level_percent": {"Rh 4d": 68, "Sb 5p": 15, "La 5d": 7, "Ge 4p": 4, "Sb 5s": 2, "La 4f": 1, "the rest": 5}, "states_at_the_fermi_level_per_eV_per_atom_of_its_element": {"La 5d": 0.4, "La 4f": 0.059, "Rh 4d": 0.68, "Ge 4s": 0.011, "Ge 4p": 0.22, "Sb 5s": 0.035, "Sb 5p": 0.3}}, "structure": {"cell": {"a": 7.479, "c": 4.024}, "sites": [["La", "1a", 0, 0, 0], ["Rh", "3j", 0.529, 0.471, 0], ["Rh", "3k", 0.207, 0.793, 0.5], ["Ge", "1c", "1/3", "2/3", 0], ["Sb", "3k", 0.807, 0.193, 0.5]], "relaxed_in": "r²SCAN", "starting_structure": "a calculated one from the Open Quantum Materials Database"}, "ground_state": {"method": "r²SCAN", "program": "our DFT code", "energy_above_hull_meV_per_atom": 13, "magnetic_order": "none"}, "notes_on_the_results": {"notes": ["Part of La 5d lies far down, among the s bands, which pull its lower mark down to −8.3 eV, so that isn't given as a value.", "Within 1.5 eV of the Fermi level the density of states, per eV and atom and averaged over about 0.1 eV, is highest (1.99) at the lower end of that range. Within 1.5 eV of the Fermi level it is lowest (0.38) at +0.70 eV."]}, "run_times": {"this_property": ["Our DFT code, r²SCAN single point with density of states (11 atoms, 324 k-points, 1,600-point k-mesh for the density of states): 36 s on 16 vCPUs (AMD EPYC)."]}}